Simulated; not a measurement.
{"formula": "CoInSn", "space_group": "F-43m", "property": "band gap", "method": {"name": "HSE06, without phonons or spin–orbit coupling", "program": "dft", "known_error": "In our tests HSE06 closed several narrow gaps, of up to 0.3 eV, and an optical one of 0.75 eV. A zero can also be false where the real crystal has a lower symmetry."}, "notes": ["The remaining notes are on the crystal's structure and ground state.", "r²SCAN puts the magnetic metals Cr, Fe and Co too low in energy beside many of their compounds, so one that has been made can seem unstable, most of all where that element is among its competing phases. r²SCAN puts grey tin, the reference for Sn, about 0.1 eV per atom too far below white tin, the metal (against the real difference in Mehl et al., arXiv:2010.07168). So a metal's formation energy can be about 0.1 eV too high for each Sn atom, as our fit to measured intermetallics also finds, with a wide scatter. That changes its energy above the hull only where elemental Sn is a competing phase."], "caution": "The crystal's structure or ground state is in some doubt; see the notes after the results.", "values": {"band_gap_eV": 0.0}, "structure": {"cell": {"a": 6.155}, "sites": [["Co", "4a", 0, 0, 0], ["In", "4c", 0.25, 0.25, 0.25], ["Sn", "4d", 0.75, 0.75, 0.75]], "relaxed_in": "r²SCAN", "starting_structure": "a calculated one from the Open Quantum Materials Database"}, "ground_state": {"method": "r²SCAN", "program": "dft", "energy_above_hull_meV_per_atom": 82, "band_gap_eV": 0.0, "band_gap_with_spin_orbit_eV": 0.0, "magnetic_order": "antiferromagnetic"}, "notes_on_the_results": {"notes": ["HSE06's result is from a start with a U on the d or f orbitals (but none in the result), which ends 24 meV per atom below the usual start, with no atom moved.", "The remaining notes are on the crystal's structure and ground state.", "Only some starts reach its moments, and DFT often gives such a metal moments that the real one lacks, so this one's may not be real."]}, "run_times": {"this_property": ["HSE06 single point with band energies (12 atoms, 75 k-points, bands at 9 k-points, spin-polarised): 14 min on 16 vCPUs (AMD EPYC).", "HSE06 single point (12 atoms, 75 k-points, spin-polarised): 26 s on 16 vCPUs (AMD EPYC).", "HSE06 single point with band energies (12 atoms, 75 k-points, bands at 9 k-points, spin-polarised): 68 s on 16 vCPUs (AMD EPYC).", "Together these used 4.1 vCPU-hours."]}}